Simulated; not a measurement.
{"formula": "LaCeN2I", "space_group": "P2_1/m", "property": "electric field gradients and quadrupole couplings", "method": {"name": "r²SCAN+rVV10", "program": "dft", "known_error": "In our tests on 74 crystals, 83 quadrupole couplings of various elements lay typically 10% from the measured ones, and within 25% four times in five, though small ones can be far off."}, "notes": ["The gradients are for atoms at rest. Vzz is the tensor's principal value of largest size. A coupling is the size of eQVzz/h, for the isotope's tabulated quadrupole moment Q (Stone, IAEA, INDC(NDS)-0833, 2021). A site's number counts its element's sites in the structure's order.", "Spin–orbit coupling is left out, which can move the gradients at and beside Ce and I. In our tests it moved some heavy elements' by next to nothing, and Bi's in Bi₂Se₃ by over half.", "The remaining notes are on the crystal's structure and ground state.", "The gap in r²SCAN+rVV10 is typically 20 to 30% too narrow, by our tests."], "caution": "Some of these results are doubtful; see the notes after them.", "values": {"sites": {"La": {"Vzz_1e21_V_per_m2": 12.3, "asymmetry": 0.19, "isotope": "139La", "quadrupole_coupling_size_MHz": 61.3, "highest_NQR_line_MHz": 13.1}, "Ce": {"Vzz_1e21_V_per_m2": 21.4, "asymmetry": 0.1}, "N1": {"Vzz_1e21_V_per_m2": 1.41, "asymmetry": 0.05, "isotope": "14N", "quadrupole_coupling_size_MHz": 0.695, "highest_NQR_line_MHz": 0.531}, "N2": {"Vzz_1e21_V_per_m2": 1.35, "asymmetry": 0.58, "isotope": "14N", "quadrupole_coupling_size_MHz": 0.665, "highest_NQR_line_MHz": 0.596}, "I": {"Vzz_1e21_V_per_m2": -5.69, "asymmetry": 1.0, "isotope": "127I", "quadrupole_coupling_size_MHz": 94.7, "highest_NQR_line_MHz": 25.1}}}, "structure": {"cell": {"a": 7.383, "b": 4.227, "c": 8.187, "beta": 106.43}, "sites": [["La", "2e", 0.1599, 0.25, 0.4197], ["Ce", "2e", 0.1354, 0.25, 0.9059], ["N", "2e", 0.9872, 0.25, 0.1109], ["N", "2e", 0.995, 0.25, 0.6363], ["I", "2e", 0.5431, 0.25, 0.2499]], "relaxed_in": "r²SCAN+rVV10", "starting_structure": "a calculated one from the Alexandria database"}, "ground_state": {"method": "r²SCAN+rVV10", "program": "dft", "energy_above_hull_meV_per_atom": 0, "magnetic_order": "none"}, "notes_on_the_results": {"notes": ["By Löwdin's projections, I's p orbital along the axis of Vzz holds 1.83 electrons, and the two across it 1.77 each on average. These counts move charge from anions to cations, so they compare only between sites with like neighbours, and to about 0.03 electron. In our tests an imbalance of under 0.2 electron followed the gradient poorly.", "Where the asymmetry is near 1, Vzz's sign and axis say little."]}, "run_times": {"this_property": ["r²SCAN+rVV10 single point with electric field gradients (10 atoms, 168 k-points): 40 s on 16 vCPUs (Intel Xeon).", "r²SCAN+rVV10 single point (10 atoms, 168 k-points): 38 s on 16 vCPUs (Intel Xeon).", "Together these used 21 vCPU-minutes."]}}